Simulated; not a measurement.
{"subject": "A step of wet etching: the Si–N bond of Si(NH₂)₂F–NHSiH₃, attacked in water by water, with 2 further water molecules", "context": "The cluster is a free molecule that stands for one site of silicon nitride, with no lattice to hold it. The etchant is met in rinses and every aqueous bath. Clusters and etchants are crossed systematically, so this needn't be a workable etch, and one step's rate isn't a film's etch rate.", "cluster_smiles": "N[Si:1](N)(F)[NH:2][SiH3]", "etchant_smiles": "[OH2:3]", "numbered_atoms": "1 is the centre, 2 leaves it, and 3 or an atom like it attacks. Protons on N, O, S and halogens are free to move, so the names are of the starting forms.", "total_charge": 0, "method": {"search": "A learned potential (OrbMol-v2), with a correction for the solvent that we fitted to DFT, searched at random for the complexes, intermediates and saddles, with protons passing directly or by way of the other molecules. It kept only paths on which the named etchant breaks the named bond, though a water may bind the centre too, and which leave the cluster's other bonds whole. So an attack by another of the molecules, on another bond or on a capping group may be faster. Most of that search ran on a quicker network that we taught to copy the potential, which then refined the lowest. All structures are closed shells, so no path by way of radicals, or of the solid's own electrons and holes, was searched.", "structures_and_vibrations": "B3LYP-D4 in PySCF, in a C-PCM continuum of water with SMD's radii (but at least 2 Å for metals), then converged the lowest candidates, followed each saddle downhill to both its ends by relaxations in short steps, and gave the vibrations, by differences of its forces. Its basis is def2-SVP on H to F, and def2-TZVP on heavier atoms without the main groups' f functions, with diffuse functions on N, chalcogens and halogens. Every structure, vibration and energy here is from DFT or beyond. ", "energies": "Final energies are single points by PySCF, in the def2-TZVPD basis with density fitting, in SMD's continuum of water at 25 °C, with SMD18's radii for Br and I and at least 2 Å for each metal. Elements past Kr have def2's scalar-relativistic core potentials, and there is no other relativity, no spin–orbit coupling and no counterpoise correction. The second continuum is C-PCM, with 1.2 times the van der Waals radii (1.32 Å for H, and at least 2.4 Å for metals) and no surface tensions. The values in a vacuum are on the same structures. There most ions with two or more negative charges don't bind their last electrons, which only the basis holds in. CCSD(T) is a composite estimate of its basis limit in a vacuum, with ωB97M-V's solvation energy added: Hartree–Fock in quadruple zeta, MP2's correlation extrapolated from triple and quadruple zeta (both by PySCF), and Psi4's DLPNO-CCSD(T) less its local MP2 in triple zeta, with its normal cut-offs, but for a tight one on pairs and looser ones on triples. The bases are jun-cc-pV(n+d)Z for H, B to F and Al to Cl, cc-pwCVnZ for the d block, and aug-cc-pwCVnZ less its highest diffuse shell for the heavier p block, with core potentials from Cu on. The d block's outer cores and the heavier p block's d shells are correlated, and other cores are frozen. On 14 small reactions of ours, the local approximation was 0.014 eV (0.6% of their mean size) from canonical CCSD(T) on average, and at most 0.04 eV (3%), and bound every complex a little too weakly.", "charges_and_bond_orders": "Charges, Wiberg's bond orders (both in intrinsic atomic orbitals) and frontier levels are ωB97M-V's in SMD. Atoms are numbered by their lines in that point's own structure, and angles are in degrees.", "free_energies": "A free energy adds to each method's energy the zero-point and thermal terms of a rigid rotor and harmonic oscillator, with Grimme's free-rotor entropy for soft modes, at 1 mol/L. Each state is the lowest arrangement that was found for it, with no symmetry number or entropy of conformers, so values are for one bond. Changes of conformer and of hydrogen bonds, the moves of protons away from an intermediate's centre or within the reactants' and products' complexes, and a metal's uptake of water are all taken to be fast.", "barriers_and_rates": "The barrier is the largest rise in free energy along the path, from the separate reactants, their complex, or any intermediate that is reached before that rise's top. B3LYP-D4, with estimated thermal terms, judges which minima off the path are so reached. But where such a minimum seemed deep enough to raise the barrier, and its way in lay within about 30 kJ/mol of that top, ωB97M-V at 25 °C settles it for all methods. Every method's barrier is along the path that is lowest by ωB97M-V, which needn't be its own lowest. Rates are Eyring's, with no tunnelling or recrossing. The continuum is that of pure water at 25 °C at every temperature, which is a rough stand-in for a hot or concentrated bath, and its own entropy is counted in the energy. Bringing molecules together costs a gas's entropy here, so a barrier from the separate reactants probably grows too fast with temperature, by roughly 15 kJ/mol in 100 K, and these rates give no reliable activation energy."}, "known_errors": "These calculations missed their check against measurements, in every method. On 31 measured rates of molecules in water, ωB97M-V's barriers are 13 kJ/mol (17%) off on average, which is over a hundredfold in rate. It orders 49 of 53 clearly different pairs of molecules' rates rightly, but its differences are about as far off as the measured ones are large. Against 19 etch rates of Si, Ge and their compounds, each taken as one site's barrier, it's 27 kJ/mol (30%) off, and orders only 16 of 21 clear pairs rightly, so it doesn't predict selectivities. Its 22 activation energies are 30 kJ/mol (51%) too low on average. No molecule tested an oxidation, fluoride's attack on Si, or any bond of Si or Ge but Si–O, and nothing tested HfO₂, ZrO₂, a low-k film or any III–V compound but AlN. For Si–N bonds, ωB97M-V's barriers are 38 kJ/mol (40%) too low on average against six etch rates of silicon nitride, and they wrongly make it faster than silica in dilute HF. In our own tests, three new searches in place of the one, with an earlier and less thorough way of following them up, moved 102 barriers by 4 kJ/mol (6%) on average, 13 of them by over 10, and by at most 26. Converging and vibrating the structures again in a triple-zeta basis on every atom moved 21 smaller cases' barriers by 1.2 kJ/mol (1.4%) on average, and by at most 4. The forces leave out the grid's response. Adding it, on a finer grid, moved 34 structures' free energies by 0.3 kJ/mol on average (0.4% of a typical barrier), and by at most 3.", "separate_reactants": {"about": "The zero of every level is the cluster alone at 1 mol/L, and the etchant together with its waters at 18.4 mol/L, which is pure water's 55.3 shared among such clusters, each in the continuum.", "cluster": {"centre": "Si2", "centre's_charge": 1.85, "centre's_neighbours": [{"atoms": "Si2–N5", "group": "NH(Si), which leaves", "length_ang": 1.715, "bond_order": 0.76, "charge": -1.21, "hydrogen_bonds_accepted": 0}, {"atoms": "Si2–N1", "group": "NH₂", "length_ang": 1.704, "bond_order": 0.82, "charge": -1.06, "hydrogen_bonds_accepted": 0, "angle_from_the_leaving_atom": 121}, {"atoms": "Si2–N3", "group": "NH₂", "length_ang": 1.691, "bond_order": 0.86, "charge": -1.05, "hydrogen_bonds_accepted": 0, "angle_from_the_leaving_atom": 106}, {"atoms": "Si2–F4", "group": "F", "length_ang": 1.635, "bond_order": 0.59, "charge": -0.6, "hydrogen_bonds_accepted": 0, "angle_from_the_leaving_atom": 104}], "highest_filled_eV": -9.524, "lowest_empty_eV": 0.815}, "etchant_with_its_waters": {"molecules": "3 H₂O", "highest_filled_eV": -11.383}}, "mechanism": "associative: the centre takes a new group, and the bond breaks afterwards", "lowest_path_found": [{"point": "the reactants' complex", "molecules": "Si₂H₈N₃F + 3 H₂O", "free_energy_at_25_C_kJ_per_mol": {"ωB97M-V": 18.2, "PBE0-D3(BJ)": 10.4, "r²SCAN-D4": 10.3, "LC-ωPBE-D3(BJ)": 19.3, "CCSD(T)": 21.3, "ωB97M-V in C-PCM": 19.6}, "energy_without_thermal_terms_by_ωB97M-V_kJ_per_mol": -37.5, "centre": "Si2", "centre's_charge": 1.86, "centre's_neighbours": [{"atoms": "Si2–N5", "group": "NH(Si), which leaves", "length_ang": 1.697, "bond_order": 0.81, "charge": -1.21, "hydrogen_bonds_accepted": 0}, {"atoms": "Si2–N1", "group": "NH₂", "length_ang": 1.715, "bond_order": 0.8, "charge": -1.02, "hydrogen_bonds_accepted": 1, "angle_from_the_leaving_atom": 113}, {"atoms": "Si2–N3", "group": "NH₂", "length_ang": 1.715, "bond_order": 0.8, "charge": -1.02, "hydrogen_bonds_accepted": 1, "angle_from_the_leaving_atom": 113}, {"atoms": "Si2–F4", "group": "F", "length_ang": 1.636, "bond_order": 0.59, "charge": -0.59, "hydrogen_bonds_accepted": 0, "angle_from_the_leaving_atom": 102}]}, {"point": "saddle 1", "what": "Between the two ends of its descents, Si2–O9 forms.", "unstable_mode_per_cm": "81i", "that_mode_mostly_changes": ["Si2–O9"], "free_energy_at_25_C_kJ_per_mol": {"ωB97M-V": 40.2, "PBE0-D3(BJ)": 40.1, "r²SCAN-D4": 34.8, "LC-ωPBE-D3(BJ)": 43.9, "CCSD(T)": 47.5, "ωB97M-V in C-PCM": 41.0}, "energy_without_thermal_terms_by_ωB97M-V_kJ_per_mol": -19.9, "centre": "Si2", "centre's_charge": 1.83, "centre's_neighbours": [{"atoms": "Si2–N5", "group": "NH(Si), which leaves", "length_ang": 1.721, "bond_order": 0.75, "charge": -1.2, "hydrogen_bonds_accepted": 0}, {"atoms": "Si2–N1", "group": "NH₂", "length_ang": 1.712, "bond_order": 0.82, "charge": -1.05, "hydrogen_bonds_accepted": 0, "angle_from_the_leaving_atom": 120}, {"atoms": "Si2–N3", "group": "NH₂", "length_ang": 1.742, "bond_order": 0.74, "charge": -1.01, "hydrogen_bonds_accepted": 1, "angle_from_the_leaving_atom": 115}, {"atoms": "Si2–F4", "group": "F", "length_ang": 1.657, "bond_order": 0.56, "charge": -0.61, "hydrogen_bonds_accepted": 0, "angle_from_the_leaving_atom": 98}, {"atoms": "Si2–O9", "group": "OH₂", "length_ang": 2.455, "bond_order": 0.15, "charge": -0.77, "hydrogen_bonds_accepted": 0, "angle_from_the_leaving_atom": 81}]}, {"point": "intermediate 1", "what": "an adduct", "molecules": "Si₂H₁₀N₃OF + 2 H₂O", "free_energy_at_25_C_kJ_per_mol": {"ωB97M-V": 39.2, "PBE0-D3(BJ)": 38.1, "r²SCAN-D4": 31.6, "LC-ωPBE-D3(BJ)": 40.9, "CCSD(T)": 47.1, "ωB97M-V in C-PCM": 40.5}, "energy_without_thermal_terms_by_ωB97M-V_kJ_per_mol": -26.4, "centre": "Si2", "centre's_charge": 1.8, "centre's_neighbours": [{"atoms": "Si2–N5", "group": "NH(Si), which leaves", "length_ang": 1.735, "bond_order": 0.74, "charge": -1.19, "hydrogen_bonds_accepted": 0}, {"atoms": "Si2–N1", "group": "NH₂", "length_ang": 1.754, "bond_order": 0.72, "charge": -1.01, "hydrogen_bonds_accepted": 1, "angle_from_the_leaving_atom": 116}, {"atoms": "Si2–N3", "group": "NH₂", "length_ang": 1.72, "bond_order": 0.81, "charge": -1.05, "hydrogen_bonds_accepted": 0, "angle_from_the_leaving_atom": 120}, {"atoms": "Si2–F4", "group": "F", "length_ang": 1.698, "bond_order": 0.5, "charge": -0.63, "hydrogen_bonds_accepted": 0, "angle_from_the_leaving_atom": 93}, {"atoms": "Si2–O9", "group": "OH₂", "length_ang": 2.061, "bond_order": 0.3, "charge": -0.72, "hydrogen_bonds_accepted": 0, "angle_from_the_leaving_atom": 88}]}, {"point": "saddle 2", "what": "Between the two ends of its descents, H18 moves from O7 to N1, H20 moves from O8 to O7 and H23 moves from O9 to O8.", "unstable_mode_per_cm": "780i", "that_mode_mostly_changes": ["O7–H20", "O8–H20"], "free_energy_at_25_C_kJ_per_mol": {"ωB97M-V": 67.5, "PBE0-D3(BJ)": 55.4, "r²SCAN-D4": 42.5, "LC-ωPBE-D3(BJ)": 62.3, "CCSD(T)": 80.4, "ωB97M-V in C-PCM": 69.2}, "energy_without_thermal_terms_by_ωB97M-V_kJ_per_mol": 10.3, "centre": "Si2", "centre's_charge": 1.79, "centre's_neighbours": [{"atoms": "Si2–N5", "group": "NH(Si), which leaves", "length_ang": 1.75, "bond_order": 0.72, "charge": -1.19, "hydrogen_bonds_accepted": 0}, {"atoms": "Si2–N1", "group": "NH₂", "length_ang": 1.793, "bond_order": 0.64, "charge": -0.96, "hydrogen_bonds_accepted": 1, "angle_from_the_leaving_atom": 115}, {"atoms": "Si2–N3", "group": "NH₂", "length_ang": 1.729, "bond_order": 0.81, "charge": -1.04, "hydrogen_bonds_accepted": 0, "angle_from_the_leaving_atom": 123}, {"atoms": "Si2–F4", "group": "F", "length_ang": 1.759, "bond_order": 0.44, "charge": -0.66, "hydrogen_bonds_accepted": 0, "angle_from_the_leaving_atom": 88}, {"atoms": "Si2–O9", "group": "OH", "length_ang": 1.826, "bond_order": 0.49, "charge": -0.87, "hydrogen_bonds_accepted": 1, "angle_from_the_leaving_atom": 92}], "other_changing_bonds": [{"atoms": "N1–H18", "length_ang": 1.516, "bond_order": 0.26}, {"atoms": "O7–H18", "length_ang": 1.08, "bond_order": 0.58}, {"atoms": "O7–H20", "length_ang": 1.263, "bond_order": 0.38}, {"atoms": "O8–H20", "length_ang": 1.165, "bond_order": 0.47}, {"atoms": "O8–H23", "length_ang": 1.067, "bond_order": 0.59}, {"atoms": "O9–H23", "length_ang": 1.433, "bond_order": 0.25}]}, {"point": "intermediate 2", "what": "an adduct", "molecules": "Si₂H₁₀N₃OF + 2 H₂O", "free_energy_at_25_C_kJ_per_mol": {"ωB97M-V": -26.7, "PBE0-D3(BJ)": -29.5, "r²SCAN-D4": -35.6, "LC-ωPBE-D3(BJ)": -28.6, "CCSD(T)": -21.7, "ωB97M-V in C-PCM": -23.8}, "energy_without_thermal_terms_by_ωB97M-V_kJ_per_mol": -99.1, "centre": "Si2", "centre's_charge": 1.81, "centre's_neighbours": [{"atoms": "Si2–N5", "group": "NH(Si), which leaves", "length_ang": 1.736, "bond_order": 0.74, "charge": -1.19, "hydrogen_bonds_accepted": 0}, {"atoms": "Si2–N1", "group": "NH₃", "length_ang": 1.977, "bond_order": 0.43, "charge": -0.78, "hydrogen_bonds_accepted": 0, "angle_from_the_leaving_atom": 90}, {"atoms": "Si2–N3", "group": "NH₂", "length_ang": 1.751, "bond_order": 0.73, "charge": -1.01, "hydrogen_bonds_accepted": 1, "angle_from_the_leaving_atom": 120}, {"atoms": "Si2–F4", "group": "F", "length_ang": 1.728, "bond_order": 0.47, "charge": -0.64, "hydrogen_bonds_accepted": 0, "angle_from_the_leaving_atom": 90}, {"atoms": "Si2–O8", "group": "OH", "length_ang": 1.683, "bond_order": 0.7, "charge": -0.92, "hydrogen_bonds_accepted": 0, "angle_from_the_leaving_atom": 120}]}, {"point": "saddle 3", "what": "Between the two ends of its descents, H22 moves from O9 to N5.", "unstable_mode_per_cm": "708i", "that_mode_mostly_changes": ["O9–H22", "N5–H22"], "free_energy_at_25_C_kJ_per_mol": {"ωB97M-V": 30.6, "PBE0-D3(BJ)": 20.3, "r²SCAN-D4": 9.5, "LC-ωPBE-D3(BJ)": 24.5, "CCSD(T)": 35.0, "ωB97M-V in C-PCM": 33.9}, "energy_without_thermal_terms_by_ωB97M-V_kJ_per_mol": -27.2, "note": "By ωB97M-V, with the thermal terms, it lies under a neighbouring minimum, and so is no barrier from that side.", "centre": "Si2", "centre's_charge": 1.82, "centre's_neighbours": [{"atoms": "Si2–N5", "group": "NH₂(Si), which leaves", "length_ang": 1.908, "bond_order": 0.52, "charge": -1.02, "hydrogen_bonds_accepted": 0}, {"atoms": "Si2–N1", "group": "NH₃", "length_ang": 1.979, "bond_order": 0.43, "charge": -0.76, "hydrogen_bonds_accepted": 0, "angle_from_the_leaving_atom": 175}, {"atoms": "Si2–N3", "group": "NH₂", "length_ang": 1.706, "bond_order": 0.85, "charge": -1.04, "hydrogen_bonds_accepted": 0, "angle_from_the_leaving_atom": 93}, {"atoms": "Si2–F4", "group": "F", "length_ang": 1.658, "bond_order": 0.54, "charge": -0.6, "hydrogen_bonds_accepted": 0, "angle_from_the_leaving_atom": 90}, {"atoms": "Si2–O8", "group": "OH", "length_ang": 1.657, "bond_order": 0.74, "charge": -0.95, "hydrogen_bonds_accepted": 0, "angle_from_the_leaving_atom": 95}], "other_changing_bonds": [{"atoms": "N5–H22", "length_ang": 1.204, "bond_order": 0.52}, {"atoms": "O9–H22", "length_ang": 1.328, "bond_order": 0.33}]}, {"point": "intermediate 3", "what": "an adduct", "molecules": "Si₂H₁₁N₃OF⁺ + OH⁻ + H₂O", "free_energy_at_25_C_kJ_per_mol": {"ωB97M-V": 34.3, "PBE0-D3(BJ)": 26.3, "r²SCAN-D4": 16.6, "LC-ωPBE-D3(BJ)": 29.1, "CCSD(T)": 39.1, "ωB97M-V in C-PCM": 40.6}, "energy_without_thermal_terms_by_ωB97M-V_kJ_per_mol": -30.6, "centre": "Si2", "centre's_charge": 1.82, "centre's_neighbours": [{"atoms": "Si2–N5", "group": "NH₂(Si), which leaves", "length_ang": 1.965, "bond_order": 0.46, "charge": -0.96, "hydrogen_bonds_accepted": 0}, {"atoms": "Si2–N1", "group": "NH₃", "length_ang": 1.961, "bond_order": 0.44, "charge": -0.76, "hydrogen_bonds_accepted": 0, "angle_from_the_leaving_atom": 175}, {"atoms": "Si2–N3", "group": "NH₂", "length_ang": 1.703, "bond_order": 0.85, "charge": -1.04, "hydrogen_bonds_accepted": 0, "angle_from_the_leaving_atom": 92}, {"atoms": "Si2–F4", "group": "F", "length_ang": 1.654, "bond_order": 0.55, "charge": -0.6, "hydrogen_bonds_accepted": 0, "angle_from_the_leaving_atom": 88}, {"atoms": "Si2–O8", "group": "OH", "length_ang": 1.64, "bond_order": 0.78, "charge": -0.97, "hydrogen_bonds_accepted": 0, "angle_from_the_leaving_atom": 93}], "imaginary_modes_counted_as_real_per_cm": ["36i"]}, {"point": "saddle 4", "what": "Between the two ends of its descents, H21 moves from O8 to O9.", "unstable_mode_per_cm": "664i", "that_mode_mostly_changes": ["O9–H21", "O8–H21"], "free_energy_at_25_C_kJ_per_mol": {"ωB97M-V": 28.4, "PBE0-D3(BJ)": 20.1, "r²SCAN-D4": 9.5, "LC-ωPBE-D3(BJ)": 22.8, "CCSD(T)": 34.6, "ωB97M-V in C-PCM": 37.5}, "energy_without_thermal_terms_by_ωB97M-V_kJ_per_mol": -29.4, "note": "By ωB97M-V, with the thermal terms, it lies under a neighbouring minimum, and so is no barrier from that side.", "centre": "Si2", "centre's_charge": 1.81, "centre's_neighbours": [{"atoms": "Si2–N5", "group": "NH₂(Si), which leaves", "length_ang": 2.004, "bond_order": 0.42, "charge": -0.94, "hydrogen_bonds_accepted": 0}, {"atoms": "Si2–N1", "group": "NH₃", "length_ang": 1.964, "bond_order": 0.44, "charge": -0.76, "hydrogen_bonds_accepted": 0, "angle_from_the_leaving_atom": 173}, {"atoms": "Si2–N3", "group": "NH₂", "length_ang": 1.707, "bond_order": 0.84, "charge": -1.05, "hydrogen_bonds_accepted": 0, "angle_from_the_leaving_atom": 90}, {"atoms": "Si2–F4", "group": "F", "length_ang": 1.658, "bond_order": 0.54, "charge": -0.61, "hydrogen_bonds_accepted": 0, "angle_from_the_leaving_atom": 87}, {"atoms": "Si2–O8", "group": "OH", "length_ang": 1.616, "bond_order": 0.86, "charge": -1.04, "hydrogen_bonds_accepted": 0, "angle_from_the_leaving_atom": 93}], "other_changing_bonds": [{"atoms": "O8–H21", "length_ang": 1.158, "bond_order": 0.47}, {"atoms": "O9–H21", "length_ang": 1.268, "bond_order": 0.38}]}, {"point": "intermediate 4", "what": "an adduct", "molecules": "Si₂H₁₀N₃OF + 2 H₂O", "free_energy_at_25_C_kJ_per_mol": {"ωB97M-V": 11.3, "PBE0-D3(BJ)": 8.7, "r²SCAN-D4": -0.2, "LC-ωPBE-D3(BJ)": 8.4, "CCSD(T)": 14.9, "ωB97M-V in C-PCM": 21.6}, "energy_without_thermal_terms_by_ωB97M-V_kJ_per_mol": -53.0, "centre": "Si2", "centre's_charge": 1.8, "centre's_neighbours": [{"atoms": "Si2–N5", "group": "NH₂(Si), which leaves", "length_ang": 2.023, "bond_order": 0.39, "charge": -0.93, "hydrogen_bonds_accepted": 0}, {"atoms": "Si2–N1", "group": "NH₃", "length_ang": 1.978, "bond_order": 0.42, "charge": -0.76, "hydrogen_bonds_accepted": 0, "angle_from_the_leaving_atom": 172}, {"atoms": "Si2–N3", "group": "NH₂", "length_ang": 1.713, "bond_order": 0.83, "charge": -1.05, "hydrogen_bonds_accepted": 0, "angle_from_the_leaving_atom": 90}, {"atoms": "Si2–F4", "group": "F", "length_ang": 1.659, "bond_order": 0.55, "charge": -0.62, "hydrogen_bonds_accepted": 0, "angle_from_the_leaving_atom": 86}, {"atoms": "Si2–O8", "group": "O", "length_ang": 1.595, "bond_order": 0.91, "charge": -1.08, "hydrogen_bonds_accepted": 2, "angle_from_the_leaving_atom": 92}], "imaginary_modes_counted_as_real_per_cm": ["57i"]}, {"point": "saddle 5", "what": "Between the two ends of its descents, Si2–N5 breaks.", "unstable_mode_per_cm": "87i", "that_mode_mostly_changes": ["Si2–N5"], "free_energy_at_25_C_kJ_per_mol": {"ωB97M-V": 30.6, "PBE0-D3(BJ)": 29.6, "r²SCAN-D4": 19.4, "LC-ωPBE-D3(BJ)": 33.9, "CCSD(T)": 37.8, "ωB97M-V in C-PCM": 36.7}, "energy_without_thermal_terms_by_ωB97M-V_kJ_per_mol": -34.4, "centre": "Si2", "centre's_charge": 1.82, "centre's_neighbours": [{"atoms": "Si2–N5", "group": "NH₂(Si), which leaves", "length_ang": 2.515, "bond_order": 0.17, "charge": -0.98, "hydrogen_bonds_accepted": 0}, {"atoms": "Si2–N1", "group": "NH₃", "length_ang": 1.899, "bond_order": 0.48, "charge": -0.78, "hydrogen_bonds_accepted": 0, "angle_from_the_leaving_atom": 170}, {"atoms": "Si2–N3", "group": "NH₂", "length_ang": 1.706, "bond_order": 0.82, "charge": -1.06, "hydrogen_bonds_accepted": 0, "angle_from_the_leaving_atom": 82}, {"atoms": "Si2–F4", "group": "F", "length_ang": 1.638, "bond_order": 0.57, "charge": -0.6, "hydrogen_bonds_accepted": 0, "angle_from_the_leaving_atom": 79}, {"atoms": "Si2–O8", "group": "O", "length_ang": 1.571, "bond_order": 1.03, "charge": -1.12, "hydrogen_bonds_accepted": 1, "angle_from_the_leaving_atom": 87}]}, {"point": "the products' complex", "molecules": "SiH₉N₂O₃F + SiH₅N", "free_energy_at_25_C_kJ_per_mol": {"ωB97M-V": -64.8, "PBE0-D3(BJ)": -58.7, "r²SCAN-D4": -73.1, "LC-ωPBE-D3(BJ)": -63.4, "CCSD(T)": -58.6, "ωB97M-V in C-PCM": -58.9}, "energy_without_thermal_terms_by_ωB97M-V_kJ_per_mol": -142.2, "centre": "Si2", "centre's_charge": 1.84, "centre's_neighbours": [{"atoms": "Si2–N5", "group": "NH₂(Si), which leaves", "length_ang": 3.846, "bond_order": 0, "charge": -1.03, "hydrogen_bonds_accepted": 1}, {"atoms": "Si2–N1", "group": "NH₃", "length_ang": 1.976, "bond_order": 0.42, "charge": -0.75, "hydrogen_bonds_accepted": 0}, {"atoms": "Si2–N3", "group": "NH₃", "length_ang": 1.976, "bond_order": 0.41, "charge": -0.76, "hydrogen_bonds_accepted": 0}, {"atoms": "Si2–F4", "group": "F", "length_ang": 1.747, "bond_order": 0.47, "charge": -0.67, "hydrogen_bonds_accepted": 0}, {"atoms": "Si2–O7", "group": "OH", "length_ang": 1.718, "bond_order": 0.61, "charge": -0.98, "hydrogen_bonds_accepted": 0}, {"atoms": "Si2–O8", "group": "OH", "length_ang": 1.754, "bond_order": 0.58, "charge": -0.94, "hydrogen_bonds_accepted": 1}, {"atoms": "Si2–O9", "group": "OH", "length_ang": 1.744, "bond_order": 0.59, "charge": -0.97, "hydrogen_bonds_accepted": 0}]}], "barrier": {"at_25_C_kJ_per_mol": {"ωB97M-V": 67.5, "PBE0-D3(BJ)": 59.1, "r²SCAN-D4": 55.0, "LC-ωPBE-D3(BJ)": 62.5, "CCSD(T)": 80.4, "ωB97M-V in C-PCM": 69.2}, "range_over_the_methods_kJ_per_mol": 25.4, "that_range_as_percent_of_ωB97M-V's_barrier": 38, "by_ωB97M-V_it_runs": "from the separate reactants to saddle 2", "its_parts_by_ωB97M-V_kJ_per_mol": {"energy_in_a_vacuum": -2.9, "the_continuum": 13.2, "zero_point_energy": 3.3, "thermal_enthalpy": -10.2, "minus_T_times_entropy": 64.1}, "the_same_rise_by_the_structures'_B3LYP-D4_kJ_per_mol": 69.5}, "rates": [{"celsius": 25, "barrier_by_ωB97M-V_kJ_per_mol": 67.5, "log10_of_the_rate_per_second_in_pure_water": {"ωB97M-V": 1.0, "PBE0-D3(BJ)": 2.4, "r²SCAN-D4": 3.2, "LC-ωPBE-D3(BJ)": 1.8, "CCSD(T)": -1.3, "ωB97M-V in C-PCM": 0.7}}, {"celsius": 80, "barrier_by_ωB97M-V_kJ_per_mol": 79.1, "log10_of_the_rate_per_second_in_pure_water": {"ωB97M-V": 1.2, "PBE0-D3(BJ)": 3.0, "r²SCAN-D4": 4.8, "LC-ωPBE-D3(BJ)": 1.9, "CCSD(T)": -0.7, "ωB97M-V in C-PCM": 0.9}}, {"celsius": 160, "barrier_by_ωB97M-V_kJ_per_mol": 96.0, "log10_of_the_rate_per_second_in_pure_water": {"ωB97M-V": 1.4, "PBE0-D3(BJ)": 2.8, "r²SCAN-D4": 4.4, "LC-ωPBE-D3(BJ)": 2.0, "CCSD(T)": -0.2, "ωB97M-V in C-PCM": 1.2}}], "net_reaction": {"about": "That bond's reaction with the neutral reagent, between separate molecules in the continuum with no explicit water, each at 1 mol/L but for water, which is pure. Against eight measured equilibria, ωB97M-V's net reactions are 28 kJ/mol (109%) too favourable for the four in which HF replaces a borate's OH, and 6 (47%) off on average for the rest.", "smiles": "N[Si](N)(F)N[SiH3] + O >> N[SiH3] + N[Si](N)(O)F", "free_energy_at_25_C_kJ_per_mol": {"ωB97M-V": -39.7, "PBE0-D3(BJ)": -36.4, "r²SCAN-D4": -41.8, "LC-ωPBE-D3(BJ)": -35.8, "CCSD(T)": -38.2, "ωB97M-V in C-PCM": -43.9}, "energy_without_thermal_terms_by_ωB97M-V_kJ_per_mol": -24.5}, "other_saddles_or_held_points": {"about": "These are the structures' own B3LYP-D4 energies, with no thermal terms, above the reactants' complex. None is on the paths above.", "list": [{"between": ["an adduct", "an adduct"], "is_a_saddle": true, "energy_kJ_per_mol": -7.4, "changing_bonds_ang": ["N–H 1.19", "O–H 1.36"]}, {"between": ["the products' complex", "an adduct"], "is_a_saddle": true, "energy_kJ_per_mol": -2.0, "changing_bonds_ang": ["Si–N 2.52"]}, {"between": ["an adduct", "an adduct"], "is_a_saddle": true, "energy_kJ_per_mol": -0.5, "changing_bonds_ang": ["N–H 1.26", "O–H 1.26"]}, {"between": ["the products' complex", "an adduct"], "is_a_saddle": true, "energy_kJ_per_mol": 1.5, "changing_bonds_ang": ["Si–N 2.41"]}, {"between": ["intermediate 2", "an adduct"], "is_a_saddle": true, "energy_kJ_per_mol": 5.5, "changing_bonds_ang": ["N–H 1.09", "O–H 1.58", "O–H 1.23", "O–H 1.60", "O–H 1.21"]}, {"between": ["an adduct", "an adduct"], "is_a_saddle": true, "energy_kJ_per_mol": 27.5, "changing_bonds_ang": ["Si–O 2.75", "O–H 1.02", "O–H 1.04", "O–H 1.49"]}, {"between": ["intermediate 4", "intermediate 2"], "is_a_saddle": true, "energy_kJ_per_mol": 27.9, "changing_bonds_ang": ["O–H 1.57", "O–H 1.20", "O–H 1.23"]}, {"between": ["intermediate 1", "an adduct"], "is_a_saddle": true, "energy_kJ_per_mol": 71.4, "changing_bonds_ang": ["N–H 1.60", "O–H 1.50", "O–H 1.04", "O–H 1.25", "O–H 1.18", "O–H 1.05"]}, {"between": ["the reactants' complex", "an adduct"], "is_a_saddle": true, "energy_kJ_per_mol": 76.8, "changing_bonds_ang": ["Si–O 1.99", "N–H 1.23", "O–H 1.30", "O–H 1.45", "O–H 1.06"]}]}, "starts_in_the_search": 10463, "series": ["Si–NHSiH₃, with NH₂ or F on the centre, in which what changes is the number of F groups on the centre", "Si(NH₂)₂F–NHSiH₃ with each etchant"], "structures_ang": {"the separate cluster": ["N 1.978 -0.869 -0.623", "Si 0.960 0.347 0.002", "N 0.680 -0.005 1.632", "F 1.819 1.703 -0.305", "N -0.572 0.676 -0.695", "Si -2.114 -0.007 -0.296", "H 1.685 -1.843 -0.571", "H 2.507 -0.700 -1.476", "H 1.382 -0.459 2.212", "H -0.009 0.494 2.191", "H -0.570 1.290 -1.511", "H -3.070 0.368 -1.366", "H -2.635 0.493 1.004", "H -2.042 -1.488 -0.196"], "the reactants' complex": ["N -1.516 -0.107 1.457", "Si -0.068 0.752 1.131", "N -0.474 2.000 0.026", "F 0.550 1.383 2.508", "N 1.197 -0.241 0.589", "Si 2.744 -0.579 1.292", "O 0.284 -1.548 -2.024", "O -0.592 1.030 -2.657", "O -2.039 -2.067 -0.553", "H -1.909 -1.347 0.117", "H -1.474 -0.799 2.208", "H 0.248 2.700 -0.154", "H -1.365 2.480 0.169", "H 0.006 1.604 -3.158", "H 2.625 -1.192 2.641", "H 3.571 0.647 1.440", "H 3.443 -1.528 0.392", "H -2.374 0.438 1.561", "H -0.570 1.385 -1.731", "H -2.815 -1.796 -1.065", "H 0.052 -0.651 -2.352", "H 1.006 -0.737 -0.293", "H -0.531 -1.828 -1.548"], "saddle 1": ["N 1.570 0.399 2.357", "Si 1.047 0.426 0.727", "N 0.094 1.786 0.204", "F 2.464 0.833 -0.029", "N 0.737 -1.049 -0.105", "Si 1.448 -1.601 -1.578", "O -1.502 1.129 -1.966", "O -2.897 -0.445 -0.213", "O -1.073 -0.202 1.795", "H 1.002 -0.046 3.072", "H 2.560 0.229 2.526", "H 0.651 2.618 0.003", "H -0.676 2.061 0.813", "H 0.014 -1.653 0.281", "H 1.346 -0.584 -2.659", "H 0.718 -2.823 -2.002", "H 2.890 -1.943 -1.443", "H -0.982 0.655 -2.632", "H -0.846 1.377 -1.249", "H -2.436 0.055 -0.936", "H -2.929 -1.364 -0.520", "H -1.415 0.432 2.444", "H -1.785 -0.290 1.108"], "intermediate 1": ["N 1.652 0.053 0.625", "Si -0.013 0.160 1.167", "N -0.524 -0.439 2.697", "F 0.116 1.774 1.676", "N -1.182 0.550 -0.054", "Si -1.730 2.126 -0.480", "O 1.722 0.261 -2.129", "O 0.300 -2.052 -2.032", "O -0.134 -1.803 0.551", "H 2.263 0.764 1.026", "H 2.107 -0.854 0.728", "H -0.429 -1.415 2.960", "H -0.462 0.172 3.507", "H -1.545 -0.203 -0.634", "H -2.674 1.972 -1.620", "H -2.456 2.822 0.616", "H -0.637 3.035 -0.920", "H 1.703 0.280 -1.122", "H 1.164 1.004 -2.406", "H 0.833 -1.230 -2.199", "H 0.878 -2.791 -2.277", "H -0.982 -2.231 0.751", "H 0.031 -1.955 -0.433"], "saddle 2": ["N 1.649 0.079 0.524", "Si -0.056 0.035 1.079", "N -0.492 -0.437 2.684", "F 0.085 1.708 1.602", "N -1.235 0.560 -0.102", "Si -1.767 2.169 -0.383", "O 1.703 -0.021 -2.060", "O 0.356 -2.024 -1.930", "O -0.132 -1.694 0.494", "H 2.179 0.861 0.908", "H 2.169 -0.776 0.731", "H -0.463 -1.403 2.996", "H -0.448 0.220 3.457", "H -1.624 -0.151 -0.717", "H -2.755 2.118 -1.500", "H -2.457 2.800 0.774", "H -0.690 3.106 -0.807", "H 1.709 0.127 -0.990", "H 1.186 0.708 -2.440", "H 1.013 -1.077 -2.103", "H 0.905 -2.815 -2.057", "H -0.958 -2.139 0.731", "H 0.122 -1.955 -0.892"], "intermediate 2": ["N 0.045 1.975 -0.065", "Si 1.087 0.350 -0.493", "N 0.042 0.070 -1.869", "F 2.021 -1.054 -0.867", "N 0.681 -0.316 1.058", "Si 1.071 -1.897 1.627", "O -2.727 1.110 0.567", "O 2.414 1.376 -0.642", "O -2.243 -1.187 -0.878", "H 0.432 2.461 0.750", "H -0.946 1.765 0.152", "H -1.391 -0.807 -1.243", "H -0.410 0.866 -2.318", "H 3.234 0.913 -0.866", "H 2.530 -2.130 1.793", "H 0.438 -2.045 2.965", "H 0.547 -2.986 0.761", "H 0.053 2.657 -0.829", "H 0.415 -0.545 -2.589", "H -1.967 -1.935 -0.327", "H -2.785 0.904 1.511", "H 0.079 0.221 1.679", "H -2.620 0.233 0.121"], "saddle 3": ["N -1.113 -2.384 -1.491", "Si -0.038 -1.074 -0.469", "N 1.297 -2.131 -0.569", "F -0.359 -0.025 -1.713", "N 0.963 0.295 0.406", "Si 1.729 1.576 -0.551", "O -1.786 3.428 1.121", "O -1.237 -1.112 0.675", "O -0.794 1.135 2.007", "H -1.235 -3.269 -0.988", "H -2.054 -2.021 -1.668", "H 2.211 -1.918 -0.182", "H 1.265 -3.062 -0.973", "H 1.660 -0.137 1.023", "H 2.712 2.264 0.321", "H 0.693 2.537 -0.979", "H 2.436 1.018 -1.727", "H -0.710 -2.615 -2.405", "H -1.431 2.563 1.490", "H -0.457 1.137 2.915", "H -1.201 -0.360 1.330", "H 0.197 0.785 1.195", "H -2.746 3.370 1.232"], "intermediate 3": ["N -1.581 -1.924 -1.760", "Si -0.265 -0.761 -0.889", "N 0.800 -0.977 -2.201", "F -1.402 0.438 -0.966", "N 0.951 0.528 -0.041", "Si 0.761 2.276 -0.397", "O -0.681 1.785 3.484", "O -0.384 -1.681 0.463", "O 0.441 -0.348 2.468", "H -1.244 -2.887 -1.864", "H -2.439 -1.979 -1.203", "H 1.722 -0.557 -2.265", "H 0.612 -1.592 -2.987", "H 1.920 0.240 -0.226", "H -0.422 2.767 0.332", "H 0.621 2.454 -1.857", "H 1.981 2.966 0.080", "H -1.857 -1.603 -2.694", "H -1.333 1.475 4.129", "H 1.236 -0.656 2.926", "H -0.035 -1.253 1.334", "H 0.841 0.350 1.011", "H -0.245 0.943 3.127"], "saddle 4": ["N -1.916 -1.642 -1.657", "Si -0.442 -0.875 -0.610", "N 0.660 -1.927 -1.379", "F -0.777 0.566 -1.359", "N 1.073 0.074 0.295", "Si 1.886 1.420 -0.569", "O -0.671 3.073 2.331", "O -1.244 -1.104 0.775", "O -0.629 0.425 2.549", "H -2.083 -2.627 -1.427", "H -2.790 -1.149 -1.453", "H 0.379 -2.673 -2.009", "H 1.653 -1.969 -1.172", "H 1.760 -0.627 0.600", "H 1.024 2.611 -0.450", "H 2.097 1.026 -1.976", "H 3.191 1.666 0.088", "H -1.778 -1.591 -2.672", "H -0.216 3.269 1.499", "H -0.225 -0.012 3.312", "H -0.974 -0.424 1.673", "H 0.653 0.415 1.190", "H -0.631 2.076 2.419"], "intermediate 4": ["N -0.698 -1.126 -2.119", "Si 0.419 -0.405 -0.654", "N 1.224 -1.910 -0.521", "F 1.037 0.650 -1.776", "N 1.743 0.414 0.637", "Si 1.193 2.011 1.258", "O -2.890 1.250 -0.958", "O -0.823 0.132 0.191", "O -1.279 -0.796 2.601", "H -1.328 -0.398 -2.469", "H -0.168 -1.473 -2.925", "H 1.936 -2.114 0.174", "H 0.912 -2.754 -0.994", "H -2.103 0.800 -0.510", "H 2.402 2.722 1.742", "H 0.583 2.785 0.163", "H 0.273 1.788 2.386", "H -1.297 -1.894 -1.800", "H -3.595 0.587 -0.947", "H -0.993 -0.097 3.207", "H 2.671 0.482 0.202", "H 1.867 -0.228 1.430", "H -1.088 -0.428 1.682"], "saddle 5": ["N -0.652 0.406 -2.225", "Si -0.267 -0.682 -0.716", "N 1.427 -0.555 -0.878", "F -0.883 -2.027 -1.420", "N 0.361 -2.428 0.981", "Si 0.440 -1.719 2.582", "O -0.608 2.385 1.122", "O -1.179 -0.039 0.390", "O 0.201 3.050 -1.399", "H -0.369 1.393 -2.052", "H -0.193 0.100 -3.090", "H 2.079 -0.901 -0.182", "H 1.835 0.200 -1.424", "H -0.857 1.431 0.868", "H -0.938 -1.485 3.064", "H 1.130 -2.614 3.551", "H 1.205 -0.453 2.519", "H -1.660 0.419 -2.416", "H -1.438 2.804 1.395", "H -0.324 3.789 -1.741", "H 1.211 -2.908 0.674", "H -0.411 -3.088 0.861", "H -0.108 2.922 -0.464"], "the products' complex": ["N -0.352 -1.856 0.724", "Si 0.117 -0.947 -0.966", "N 0.489 -0.112 -2.718", "F -1.095 -1.925 -1.759", "N 0.037 2.264 1.150", "Si -0.139 1.968 2.842", "O 1.335 -0.010 -0.197", "O -1.114 0.262 -0.653", "O 1.304 -2.180 -1.308", "H 0.451 -2.362 1.106", "H -1.106 -2.537 0.604", "H -0.029 -0.558 -3.481", "H 1.483 -0.176 -2.955", "H 0.263 3.210 0.841", "H -1.301 2.638 3.496", "H 1.088 2.431 3.537", "H -0.305 0.504 3.026", "H -0.660 -1.193 1.441", "H 0.238 0.880 -2.726", "H 0.921 -2.920 -1.797", "H 1.007 0.796 0.247", "H -0.648 1.833 0.518", "H -1.984 -0.010 -0.972"]}, "run_times": ["search by a learned potential (OrbMol-v2) plus a model of solvation, 3 runs (9 to 23 atoms): 185 to 1,289 s each on 16 vCPUs (AMD EPYC).", "convergence of saddles, with the descents to their ends, by B3LYP-D4 in C-PCM water, in PySCF, 15 runs (23 atoms): 186 to 606 s each on 8 vCPUs (AMD EPYC).", "relaxation of the lowest candidates by B3LYP-D4 in C-PCM water, in PySCF, 7 runs (23 atoms): 42 to 487 s each on 8 vCPUs (AMD EPYC).", "vibrations by B3LYP-D4 in C-PCM water, in PySCF, 12 runs (14 to 23 atoms): 147 to 983 s each on 16 vCPUs (AMD EPYC, Intel Xeon).", "def2-TZVPD single points in PySCF, in four functionals in SMD water, and in ωB97M-V also in C-PCM and a vacuum, 22 runs (3 to 23 atoms): 18 to 634 s each on 4 vCPUs (AMD EPYC, Intel Xeon).", "relaxation of the lowest candidates by B3LYP-D4 in C-PCM water, in PySCF, 5 runs (3 to 14 atoms): 17 to 169 s each on 4 vCPUs (AMD EPYC).", "vibrations by B3LYP-D4 in C-PCM water, in PySCF, 4 runs (3 to 10 atoms): 7 to 106 s each on 4 vCPUs (AMD EPYC, Intel Xeon).", "search by a learned potential (OrbMol-v2) plus a model of solvation, 3 runs (3 to 10 atoms): 10 to 41 s each on 4 vCPUs (AMD EPYC)."]}